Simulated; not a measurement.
{"material": "amorphous SiO₂/largely crystalline HfO₂ with an oxide layer of 75% Ba and 25% Ge", "family": "dipole layers between amorphous silica and largely crystalline hafnia", "design": {"dopant": "Ba", "codopant": "Ge", "share": 25}, "added_cations_1e14_per_cm2": {"Ba": 5.44, "Ge": 1.81}, "method": "Learned potentials made this structure. NEP89 quenched the two films, and PET-MAD relaxed them, and then, with every mass set to 25 u, melted the middle of the stack at 5000 K, held it at 3200 K for 4.5 ps, cooled it to 1400 K in 9 ps and then to 100 K, and relaxed it. r²SCAN at 500 eV (PAW, Γ point, dipole correction) then relaxed it for up to 12 steps, towards 0.12 eV/Å. Atoms tagged 0 stayed where the potentials put them, and those tagged 2 moved as one body. The undoped stacks' and crystalline oxides' values were calculated beforehand in the DFT code, with the same PAW files. A threshold shift is the vacuum step of a blank, which is the same stack with a layer of HfO₂, less this stack's.", "check_against_measurements": "This method missed its check: for six elements, differences between mean shifts were 0.32 V off, where 0.25 was allowed and predicting no change gives 0.44. That supports a large change's direction, and not its size. The other quantities are unchecked. No measured shift was compared for Ba. No measured shift was compared for Ge.", "limits": "There is no silicon channel, gate metal or fixed charge, and the layer was put at the interface by hand. The potentials have no explicit long-range electrostatics. PET-MAD's energies favour large dipoles more than r²SCAN's do, so it probably exaggerates differences between layers. The slab's free faces can set its gap. The melt's height is fixed by an assumed volume for each oxide, which the added thickness mostly repeats.", "note": "This is one small glass. Its step scatters from glass to glass by 0.6 to 1.2 V, depending on the layer, so only the mean of many is a prediction. A state's shares are as the DFT code divides it among the atoms, and another division would give other shares.", "zero_of_the_shifts": "The blank only adds HfO₂ to HfO₂, which should shift nothing, yet its vacuum step lies 0.26 ± 0.05 V from that of the stack with no layer, for an unknown cause. So the zero of these shifts is unsure by about that much, and those from the blank were mostly more negative than the measured ones.", "threshold_shift_of_all_cells_V": {"mean": -1.152, "standard_error": 0.093, "cells": 126, "mean_from_the_stack_with_no_layer": -0.889}, "r2SCAN": {"vacuum_step_hafnia_less_silica_eV": -0.723, "slab_gap_eV": 3.655, "highest_filled_state_shares": {"Si": 0.0, "O": 0.93, "Hf": 0.05, "Ba": 0.02, "Ge": 0.0}, "lowest_empty_state_shares": {"Si": 0.0, "O": 0.42, "Hf": 0.56, "Ba": 0.01, "Ge": 0.0}, "threshold_shift_V": -0.525, "largest_force_left_eV_per_angstrom": 0.158, "dopants": {"Ba": {"effective_coordination_number": 5.9, "oxygen_bond_angstrom": 2.713, "share_of_its_oxygens_on_Si": 0.53, "share_of_its_oxygens_on_Hf": 0.44}, "Ge": {"effective_coordination_number": 3.93, "oxygen_bond_angstrom": 1.746, "share_of_its_oxygens_on_Si": 0.5, "share_of_its_oxygens_on_Hf": 0.38}}, "Si_O_Si_bridges": 43, "oxygens_on_one_Si": 11, "O_O_bonds": 0}, "structure_from_the_learned_potentials": {"cell_angstrom": [10.5, 10.5, 30.0], "elements": "Si O O O O O O Si O Si O O Si O Si Si O O O O O O O Si O Si Si Si O Si O O Si O Si O O O Si Si O O O O O O Si Si O O O O O O Si Si O O O O O Si Si O O O O Si O Si O Si Hf O O Hf O O Hf Hf Hf O O Hf O O Hf O O O O O O Hf Hf O O Hf O O O O O O O O Hf O O Hf O O Hf Hf O O Hf O O O O O O Hf O Hf O O O Hf O O O Hf Hf Hf Hf O O O O O Hf Hf O O O O Ba Ba Ge O O O Ge O Ba Ba Ba O O Ba", "tags": "111010101010111010011001010101100011111010010110000111001101001101000001211112221112221121212212111211121112221221221211222121111212212121212222111111111111111111", "positions_angstrom": [[6.679, 3.979, 11.852], [2.121, 6.727, 12.106], [4.452, 6.144, 13.206], [4.388, 4.452, 6.373], [1.76, 5.196, 10.184], [7.135, 4.186, 6.306], [8.883, 2.455, 18.817], [8.097, 5.47, 6.682], [7.137, 2.514, 12.509], [2.338, 1.19, 6.118], [6.392, 1.274, 10.139], [5.652, 2.505, 7.751], [5.423, 7.399, 9.941], [6.847, 6.586, 10.192], [1.08, 3.87, 10.93], [0.326, 8.301, 8.743], [8.13, 8.912, 11.847], [5.387, 7.601, 8.351], [7.51, 8.94, 7.284], [10.101, 0.919, 12.93], [1.772, 4.721, 16.61], [2.685, 3.723, 8.086], [7.8, 0.941, 7.875], [2.342, 3.824, 15.384], [9.202, 10.196, 5.729], [5.83, 1.632, 11.756], [0.176, 9.542, 6.06], [2.879, 6.25, 13.471], [9.549, 5.746, 5.981], [2.865, 1.589, 11.59], [10.305, 4.283, 11.757], [5.148, 8.707, 6.089], [6.307, 1.23, 8.522], [0.181, 9.492, 7.674], [2.415, 6.657, 10.479], [6.846, 5.26, 12.899], [9.686, 8.5, 9.796], [4.026, 6.649, 10.277], [7.31, 5.243, 9.389], [5.132, 10.328, 6.345], [2.137, 3.009, 11.883], [1.743, 5.409, 6.145], [5.978, 4.854, 8.587], [5.312, 3.347, 11.319], [0.517, 6.892, 7.952], [3.172, 1.601, 9.962], [5.942, 6.405, 13.749], [0.481, 6.482, 6.378], [0.49, 7.967, 5.593], [2.345, 2.781, 5.66], [3.814, 0.568, 5.8], [5.578, 8.69, 10.89], [1.714, 7.947, 9.748], [0.896, 2.775, 9.664], [2.765, 4.144, 6.515], [6.256, 7.944, 7.02], [7.722, 4.27, 10.609], [6.32, 0.14, 12.471], [8.501, 5.274, 8.257], [4.287, 1.346, 12.297], [6.557, 0.323, 5.683], [7.849, 10.387, 6.613], [6.598, 9.074, 12.137], [0.388, 8.898, 13.499], [1.267, 0.123, 5.488], [1.986, 0.295, 12.146], [5.297, 0.058, 7.971], [2.272, 2.344, 8.831], [1.971, 1.234, 7.701], [5.749, 4.013, 7.197], [7.004, 6.656, 6.402], [0.832, 0.013, 13.303], [10.025, 2.334, 24.077], [3.206, 0.636, 20.891], [7.205, 7.628, 20.882], [0.139, 5.539, 20.434], [5.276, 0.788, 16.623], [3.627, 4.082, 24.503], [2.185, 7.581, 22.982], [4.776, 5.831, 24.07], [0.198, 5.82, 16.9], [4.43, 4.722, 17.782], [3.866, 7.526, 16.81], [10.023, 5.833, 24.085], [6.025, 5.832, 22.485], [6.067, 0.581, 24.451], [9.487, 2.122, 20.652], [5.78, 1.609, 19.298], [8.876, 7.584, 24.512], [6.7, 3.14, 16.956], [8.879, 0.59, 24.511], [2.564, 7.519, 14.455], [8.876, 4.082, 24.507], [4.774, 9.328, 24.075], [9.987, 9.37, 20.49], [0.775, 9.326, 22.5], [1.124, 2.789, 15.022], [5.448, 6.414, 17.227], [9.456, 5.77, 18.604], [0.818, 4.085, 24.45], [6.922, 5.543, 18.504], [6.509, 8.007, 18.009], [9.446, 1.192, 15.813], [3.303, 9.33, 22.688], [3.301, 2.47, 18.943], [3.782, 6.92, 19.48], [2.48, 7.917, 18.233], [8.554, 2.334, 22.688], [0.819, 0.583, 24.45], [7.44, 7.583, 22.978], [8.944, 9.011, 18.867], [3.627, 7.581, 24.502], [10.026, 9.332, 24.087], [3.297, 4.944, 19.43], [8.554, 9.335, 22.701], [3.299, 5.832, 22.686], [4.836, 2.518, 17.362], [0.782, 2.332, 22.494], [9.31, 4.134, 20.875], [4.558, 4.159, 20.699], [0.773, 5.836, 22.498], [3.306, 2.33, 22.693], [6.068, 4.088, 24.45], [4.534, 2.215, 20.624], [3.628, 0.579, 24.506], [2.138, 0.55, 19.131], [9.325, 4.458, 16.388], [1.805, 4.34, 20.776], [1.424, 6.085, 18.78], [7.441, 0.584, 22.983], [1.278, 9.067, 19.55], [8.552, 5.834, 22.697], [6.067, 7.578, 24.446], [7.99, 7.234, 19.193], [7.438, 4.084, 22.978], [8.129, 4.049, 17.9], [4.774, 2.331, 24.082], [8.324, 0.522, 20.93], [6.028, 2.338, 22.5], [3.348, 9.734, 18.259], [0.817, 7.584, 24.46], [6.028, 9.327, 22.493], [2.189, 4.081, 22.977], [2.19, 0.58, 22.979], [9.882, 7.37, 20.733], [0.952, 7.919, 16.674], [2.405, 4.853, 14.103], [6.234, 7.99, 13.374], [9.236, 3.22, 14.003], [7.689, 0.408, 17.535], [0.884, 7.878, 14.879], [1.537, 0.166, 14.807], [1.333, 1.157, 17.438], [10.34, 6.488, 14.88], [0.636, 1.31, 15.9], [6.115, 6.212, 15.329], [9.602, 6.913, 11.86], [9.12, 0.418, 10.624], [4.176, 9.774, 15.182], [0.407, 0.806, 20.248], [3.656, 3.003, 15.752], [5.225, 9.17, 20.072]]}, "structure_after_r2SCAN": {"cell_angstrom": [10.5, 10.5, 30.0], "elements": "Si O O O O O O Si O Si O O Si O Si Si O O O O O O O Si O Si Si Si O Si O O Si O Si O O O Si Si O O O O O O Si Si O O O O O O Si Si O O O O O Si Si O O O O Si O Si O Si Hf O O Hf O O Hf Hf Hf O O Hf O O Hf O O O O O O Hf Hf O O Hf O O O O O O O O Hf O O Hf O O Hf Hf O O Hf O O O O O O Hf O Hf O O O Hf O O O Hf Hf Hf Hf O O O O O Hf Hf O O O O Ba Ba Ge O O O Ge O Ba Ba Ba O O Ba", "tags": "111010101010111010011001010101100011111010010110000111001101001101000001211112221112221121212212111211121112221221221211222121111212212121212222111111111111111111", "positions_angstrom": [[6.683, 4.036, 11.839], [2.147, 6.925, 12.032], [4.637, 6.687, 13.037], [4.388, 4.452, 6.373], [1.829, 5.341, 10.081], [7.135, 4.186, 6.306], [9.352, 3.192, 18.533], [8.097, 5.47, 6.682], [7.119, 2.585, 12.526], [2.338, 1.19, 6.118], [6.416, 1.296, 10.141], [5.652, 2.505, 7.751], [5.476, 7.48, 9.945], [6.865, 6.61, 10.19], [1.139, 4.067, 10.878], [0.326, 8.301, 8.743], [8.284, 9.472, 11.605], [5.387, 7.601, 8.351], [7.51, 8.94, 7.284], [10.156, 1.424, 12.733], [2.145, 5.116, 16.714], [2.685, 3.723, 8.086], [7.8, 0.941, 7.875], [2.612, 4.31, 15.35], [9.202, 10.196, 5.729], [5.853, 1.715, 11.744], [0.176, 9.542, 6.06], [3.073, 6.772, 13.364], [9.549, 5.746, 5.981], [2.932, 1.83, 11.524], [10.375, 4.542, 11.686], [5.148, 8.707, 6.089], [6.307, 1.23, 8.522], [0.181, 9.492, 7.674], [2.448, 6.802, 10.42], [6.842, 5.302, 12.888], [9.68, 8.481, 9.777], [4.062, 6.792, 10.291], [7.314, 5.257, 9.392], [5.132, 10.328, 6.345], [2.261, 3.277, 11.811], [1.743, 5.409, 6.145], [5.978, 4.854, 8.587], [5.345, 3.421, 11.232], [0.517, 6.892, 7.952], [3.279, 1.724, 9.918], [6.14, 6.646, 13.631], [0.481, 6.482, 6.378], [0.49, 7.967, 5.593], [2.345, 2.781, 5.66], [3.814, 0.568, 5.8], [5.722, 8.82, 10.797], [1.76, 8.072, 9.651], [0.933, 2.841, 9.69], [2.765, 4.144, 6.515], [6.256, 7.944, 7.02], [7.749, 4.29, 10.605], [6.192, 0.208, 12.531], [8.501, 5.274, 8.257], [4.29, 1.542, 12.329], [6.557, 0.323, 5.683], [7.849, 10.387, 6.613], [6.778, 9.293, 11.98], [0.377, 9.404, 13.375], [1.267, 0.123, 5.488], [1.951, 0.574, 11.908], [5.297, 0.058, 7.971], [2.272, 2.344, 8.831], [1.971, 1.234, 7.701], [5.749, 4.013, 7.197], [7.004, 6.656, 6.402], [0.846, 0.481, 13.13], [10.481, 3.138, 23.762], [3.723, 1.415, 20.589], [7.64, 8.428, 20.569], [0.483, 6.3, 20.18], [5.747, 1.452, 16.349], [4.083, 4.887, 24.188], [2.641, 8.386, 22.666], [5.232, 6.635, 23.754], [0.592, 6.391, 16.705], [4.854, 5.312, 17.384], [4.193, 8.284, 16.379], [10.479, 6.638, 23.77], [6.481, 6.636, 22.17], [6.523, 1.385, 24.136], [9.962, 2.901, 20.36], [6.254, 2.615, 18.947], [9.332, 8.389, 24.197], [7.196, 3.809, 16.53], [9.335, 1.394, 24.196], [2.775, 8.193, 14.114], [9.332, 4.886, 24.192], [5.23, 10.133, 23.76], [10.44, 10.12, 20.191], [1.231, 10.131, 22.185], [1.336, 3.388, 14.9], [5.696, 7.146, 17.095], [9.83, 6.5, 18.329], [1.274, 4.889, 24.135], [7.288, 6.278, 18.236], [6.869, 8.766, 17.767], [9.718, 1.689, 15.636], [3.759, 10.134, 22.372], [3.68, 3.185, 18.616], [4.276, 7.468, 18.848], [2.879, 8.634, 17.867], [9.01, 3.139, 22.373], [1.275, 1.388, 24.135], [7.896, 8.388, 22.663], [9.434, 9.713, 18.56], [4.083, 8.386, 24.187], [10.482, 10.137, 23.772], [3.471, 5.457, 18.872], [9.01, 10.14, 22.386], [3.755, 6.636, 22.371], [5.34, 3.2, 17.043], [1.238, 3.137, 22.179], [9.598, 4.918, 20.592], [4.733, 4.963, 20.32], [1.229, 6.641, 22.183], [3.762, 3.135, 22.378], [6.524, 4.893, 24.135], [4.965, 3.053, 20.316], [4.084, 1.384, 24.191], [2.596, 1.257, 18.862], [9.731, 5.055, 16.194], [2.079, 5.028, 20.432], [1.795, 6.846, 18.536], [7.897, 1.389, 22.668], [1.768, 9.783, 19.31], [9.008, 6.639, 22.382], [6.523, 8.382, 24.131], [8.372, 7.992, 18.868], [7.894, 4.889, 22.663], [8.468, 4.74, 17.658], [5.23, 3.136, 23.767], [8.795, 1.314, 20.612], [6.484, 3.142, 22.184], [3.8, 10.422, 17.986], [1.273, 8.388, 24.144], [6.484, 10.132, 22.178], [2.645, 4.886, 22.662], [2.646, 1.385, 22.664], [10.313, 8.149, 20.493], [1.285, 8.542, 16.441], [2.688, 5.472, 14.212], [6.818, 8.034, 13.078], [9.244, 3.595, 13.964], [8.039, 1.059, 17.408], [1.127, 8.473, 14.67], [1.688, 0.705, 14.544], [1.71, 1.691, 17.165], [10.683, 7.014, 14.728], [0.899, 1.857, 15.693], [6.322, 6.621, 15.207], [9.551, 7.233, 11.983], [9.41, 0.72, 10.348], [4.42, 10.594, 14.897], [0.888, 1.563, 19.975], [3.923, 3.432, 15.538], [5.509, 9.738, 19.878]]}, "run_times": ["melt and quench of 2 cells with the learned potential PET-MAD, 64 runs (162 atoms): 2,371 to 5,927 s each on 4 vCPUs (AMD EPYC, Intel Xeon).", "r²SCAN relaxation, 126 runs (162 atoms): 121 to 983 s each on 16 vCPUs (AMD EPYC, Intel Xeon).", "HSE06 single point, 4 runs (162 atoms): 377 to 1,024 s each on 16 vCPUs (AMD EPYC, Intel Xeon).", "r²SCAN relaxation (162 atoms): 635 s on 16 vCPUs (AMD EPYC)."]}